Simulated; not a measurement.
{"formula": "TiRu5Ga4", "space_group": "P4/mmm", "property": "optical response and colour of a metal", "method": {"name": "r²SCAN", "program": "dft", "known_error": "In our tests on 21 metals, its reflectance near 633 nm missed the measured one by 4 percentage points in the median, but by 19 to 28 in copper, TiN and AuAl₂, and in an earlier test by 38 in VN."}, "notes": ["The spectrum is that of independent particles, without local fields or spin–orbit coupling. The free electrons' damping isn't calculated, but taken as 0.1 eV. The transitions between bands are smeared by 0.1 eV, and their lifetimes, which would smooth peaks and dips, are left out.", "A reflectance is a flat surface's at normal incidence, and the colour is that of its mirror reflection in daylight. They and ε are means over polarisations. The film is free-standing and has that mean ε, and the sunlight is AM1.5G. The sphere is far smaller than the wavelength, and a value for a range is a mean over photon energy.", "These are the figures of the magnetic order that is given, and can change much with that order. The plasma energy and colour can be far off if the moments are false.", "The lowest plasmon is taken as the first energy at which ε₁ rises through zero with an ε₂ under 2, or under 5 if that zero is sharp. The strongest peak of energy loss can lie far higher. Over 8 eV ε₁ often grazes zero, so the plasmon can be many eV wide, and another zero could have counted. Its energy hasn't been tested against measurement."], "caution": "The crystal's structure or ground state is in some doubt; see the notes after the results.", "values": {"unscreened_plasma_energy_of_free_electrons_eV": 5.66, "least_unscreened_plasma_energy_over_polarisations_eV": 4.09, "polarisation_of_plasmon_and_onset": "across c", "lowest_plasmon_eV": 19.62, "interband_onset_eV": null, "reflectance_percent": {"450 nm": 47, "550 nm": 43, "633 nm": 37, "650 nm": 38}, "permittivity_at_633_nm": {"ε1": 6.1, "ε2": 11}, "interband_ε2": {"0.5 eV": 56, "0.75 eV": 24, "1 eV": 11, "1.25 eV": 7.4, "1.5 eV": 6.7, "2 eV": 10, "3 eV": 18, "5 eV": 8.2}, "colour_CIELAB": {"L*": 71, "a*": -4, "b*": -6, "C*": 7}, "sunlight_absorbed_by_an_opaque_piece_percent": 43, "daylight_through_a_10_nm_film_percent": 31, "width_of_hyperbolic_range_eV": 0.0, "absorption_of_a_small_sphere_in_water_um2_per_um3": {"400 to 700 nm": 11, "700 to 1350 nm": 10}, "mean_interband_ε2_from_800_to_2500_nm": 17}, "structure": {"cell": {"a": 3.026, "c": 14.93}, "sites": [["Ti", "1a", 0, 0, 0], ["Ru", "1d", 0.5, 0.5, 0.5], ["Ru", "2h", 0.5, 0.5, 0.1015], ["Ru", "2h", 0.5, 0.5, 0.3002], ["Ga", "2g", 0, 0, 0.2011], ["Ga", "2g", 0, 0, 0.3999]], "relaxed_in": "r²SCAN", "starting_structure": "a calculated one from the Alexandria database"}, "ground_state": {"method": "r²SCAN", "program": "dft", "energy_above_hull_meV_per_atom": 40, "magnetic_order": "ferromagnetic", "kind_of_order_is_decided_in_this_method": false}, "notes_on_the_results": {"notes": ["The free electrons' plasma energy is 5.66 eV (6.3 across c and 4.1 along c). The plasmon is given for light polarised across c, where the crystal conducts best. That polarisation's ε₁ first rises through zero at 1.54 eV, but with an ε₂ of 6.4 that is too damped to count as a plasmon. The lowest zero that is sharp, or has little loss, is the plasmon at 19.62 eV.", "Up to 8 eV, the mean ε₂ of the transitions between bands has a local peak of 18 at 2.6 eV. For light polarised across c, the ε₂ of the transitions between bands is already over 1 at 0.3 eV, the lowest energy that is looked at, so no onset is given. A clear window, in which it stays under 1 just above the plasmon, is looked for only where the plasmon lies under 5 eV.", "Between 0.5 and 5 eV, a small sphere of it in water absorbs with its most prominent peak at 1.45 eV, where its cross-section for each volume is 22 μm² per μm³ and ε is −3.4 + 5.8i for the polarisation that absorbs most. By 5 eV that cross-section has risen further, to 64. The sphere's plasmon needs ε₁ near −3.5 and a small ε₂.", "From 3.70 eV to 4.11 eV, ε₁ is negative for one polarisation and positive for another, and that is the widest of several such stretches. But to count as hyperbolic it has to be larger in size than ε₂ in both, and no such range is 0.05 eV wide. Within that stretch it comes nearest at 3.97 eV, where ε is −2.1 + 16i across c and 2.1 + 16i along c.", "The remaining notes are on the crystal's structure and ground state.", "The magnetic order is undecided, since the lowest states are too close to rank with confidence. DFT often gives a metal weak moments that the real one lacks, so this one's may not be real."]}, "run_times": {"this_property": ["r²SCAN single point with independent-particle optics (10 atoms, 676 k-points, 338-point k-mesh for the optics, 147 bands, k·p interpolation between the k-points, spin-polarised): 79 s on 16 vCPUs (AMD EPYC)."]}}